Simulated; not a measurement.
{"formula": "Sr3Ga3Ge2SbO14", "space_group": "P321", "property": "elastic stiffness", "method": {"name": "r²SCAN, from the stresses under strains of about 1% with the atoms relaxed, at 0 K", "program": "dft", "known_error": "In our tests of r²SCAN on semiconductors and insulators without moments, the bulk modulus was typically 6% from the measured one (167 crystals), and the shear modulus 4%, mostly too high (57)."}, "notes": ["The constants are the independent ones, in Voigt's notation, with x along a and y in the plane of a and b.", "The first three moduli are a polycrystal's, as Hill's means of Reuss's and Voigt's bounds, and they give the sound speeds and the Debye temperature. The hydrostatic bulk modulus is a single crystal's, in the limit of zero pressure. The minimum conductivity is Cahill's estimate of what vibrations alone would carry in the same solid fully disordered, at high temperature, and isn't the crystal's.", "An elastically stable crystal can still have unstable vibrations.", "The values leave out spin–orbit coupling.", "The remaining notes are on the crystal's structure and ground state.", "The gap in r²SCAN is typically 20 to 30% too narrow, by our tests."], "structure": {"cell": {"a": 8.38, "c": 5.13}, "sites": [["Sr", "3e", 0.4284, 0, 0], ["Ga", "3f", 0.7548, 0, 0.5], ["Ge", "2d", "1/3", "2/3", 0.4715], ["Sb", "1a", 0, 0, 0], ["O", "2d", "1/3", "2/3", 0.8059], ["O", "6g", 0.0897, 0.2187, 0.769], ["O", "6g", 0.16, 0.6974, 0.3239]], "relaxed_in": "r²SCAN", "starting_structure": "a calculated one from the Materials Cloud three-dimensional crystals database, as copied in the data set Massive Atomic Diversity"}, "values": {"bulk_modulus_GPa": 107, "shear_modulus_GPa": 46.7, "young_modulus_GPa": 122, "poisson_ratio": 0.31, "elastically_stable": true, "elastic_constants_GPa": {"C11": 154, "C12": 74.8, "C13": 77.0, "C33": 205, "C44": 52.1, "C14": -6.7}, "density_g_per_cm3": 5.13, "hydrostatic_bulk_modulus_GPa": 106, "bulk_modulus_bounds_GPa": [106, 108], "shear_modulus_bounds_GPa": [45.7, 47.7], "universal_anisotropy_index": 0.23, "bulk_over_shear_modulus": 2.29, "young_moduli_along_x_y_z_GPa": [106, 106, 153], "linear_compressibilities_along_x_y_z_per_TPa": [3.65, 3.65, 2.14], "longitudinal_sound_speed_km_per_s": 5.74, "transverse_sound_speed_km_per_s": 3.02, "mean_sound_speed_km_per_s": 3.38, "debye_temperature_K": 421, "minimum_lattice_thermal_conductivity_W_per_m_K": 1.2}, "ground_state": {"method": "r²SCAN", "program": "dft", "energy_above_hull_meV_per_atom": 0, "magnetic_order": "none"}, "run_times": {"this_property": ["r²SCAN relaxation in a fixed cell for the elastic constants, 5 runs (23 atoms, 72 k-points): from 12 s (1 step) to 38 s (5 steps) on 16 vCPUs (AMD EPYC), summing to 2.6 min."]}}